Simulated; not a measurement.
{"formula": "BiTeI", "space_group": "P3m1", "property": "the optical frequencies, with the atoms that move in each", "method": {"name": "lattice dynamics at Γ, starting from the crystal as relaxed in revTPSS", "program": "VASP 6.6.1", "run_in": "revTPSS", "as_run": ["VASP calculated the vibrations at Γ from displacements in revTPSS, for the relaxed crystal."], "in_general": "The harmonic frequencies at the zone centre of the primitive cell are calculated in the ground state's own method and magnetic order, for a metal or an insulator. They leave out the longitudinal shift, anharmonicity and the rest of the zone, so they can't show that a crystal is stable. Against 15 or more crystals' measurements, r²SCAN's and HSE06's highest frequency was typically 2 or 3% off, more if soft. Our DFT code gives the force constants, or VASP the forces on displaced atoms, from which our own scripts take them. The scripts impose the crystal's symmetry and the acoustic sum rule, and find the modes.", "caveats": ["It is sometimes given in P3, a subgroup of this structure's P3m1."]}, "notes": ["VASP calculated the vibrations at Γ from displacements in revTPSS, for the relaxed crystal."], "values": {"lowest_optical_vibration_at_Γ_in_cm⁻¹": 61, "highest_vibration_at_Γ_without_the_longitudinal_shift_in_cm⁻¹": 150}, "structure": {"cell": {"a": 4.357, "c": 7.286}, "sites": [["Bi", "1a", 0, 0, 0], ["Te", "1b", "1/3", "2/3", 0.2348], ["I", "1c", "2/3", "1/3", 0.7123]], "relaxed_in": "revTPSS", "starting_structure": "a calculated one from the Materials Project"}, "notes_on_the_results": {"notes": ["Optical vibrations at Γ in cm⁻¹, each with the element that has the largest share of its kinetic energy: 61 (×2, 66% I), 96 (69% I), 105 (×2, 72% Te), 150 (48% Bi). In a polar crystal these are the transverse frequencies.", "Each element's frequency in cm⁻¹, if one of its atoms moved in every primitive cell, all in step, with the other atoms held, as a root mean square over sites and directions: Bi 79, Te 98 and I 67. The root mean square of all the frequencies at Γ, with the three acoustic ones as zero, is 82 cm⁻¹."]}, "run_times": {"this_calculation": ["VASP, revTPSS forces in one displaced cell for Γ phonons, 6 runs (3 atoms, 144 k-points): 36 to 58 s each on 16 vCPUs, summing to 4.2 min."]}}